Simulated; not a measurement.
{"formula": "Tm3PbC", "space_group": "Pm-3m", "property": "shifts of the vibrations at Γ with pressure", "method": {"name": "harmonic modes at Γ, from force constants by perturbation theory in r²SCAN, in cells with 2% less and more volume, with the shape and atoms relaxed", "program": "Our DFT code, with our own scripts for the modes and their slopes", "known_error": "In our only test on a metal, Sb, the slope was nearly twice the measured one, while in 14 insulators without moments, half of 62 measured slopes, all under 10 cm⁻¹ per GPa, were met within 0.4."}, "notes": ["A Grüneisen parameter is −d ln ν/d ln V, and a slope is that times the frequency over the bulk modulus, both at zero pressure and 0 K.", "In our tests, two codes' Grüneisen parameters differed by up to 0.15 for lines above 170 cm⁻¹, and mostly by up to 0.4 for those from 90 to 150, and none under 90 was compared. For a line near 90 cm⁻¹ that pressure softens fast, they were −5.9 and −4.4.", "In our tests on 20 non-magnetic metals in r²SCAN, 1.5 times the k-points along each axis changed the highest line's Grüneisen parameter by 3% or less in 18, and by 10 and 14% in the other two.", "The k-points can move a metal's low modes far: in our tests a denser mesh raised one by half in one metal, and made a large imaginary one real in another.", "The vibrations are calculated without spin–orbit coupling, which can shift them with such heavy atoms.", "Our tests of these vibrations against measurement had no crystal with a partly filled 4f shell in the core.", "The remaining notes are on the crystal's structure and ground state.", "Tm is calculated as trivalent, with its 4f electrons held in the core, so their moment and levels are left out. Its PAW file is pslibrary's, regenerated with an added f projector that was set by agreement with VASP.", "The ground state's values with spin–orbit coupling are our DFT code's without it, plus the changes that VASP finds in r²SCAN, since our DFT code can't add it with our PAW files that hold 4f electrons in the core."], "caution": "Some of these results are doubtful; see the notes after them.", "structure": {"cell": {"a": 4.803}, "sites": [["Tm", "3c", 0, 0.5, 0.5], ["Pb", "1a", 0, 0, 0], ["C", "1b", 0.5, 0.5, 0.5]], "relaxed_in": "r²SCAN", "starting_structure": "a calculated one from the Materials Project"}, "values": {"highest_mode_slope_cm-1_per_GPa": 7.8, "highest_mode_gruneisen_parameter": 1.68, "least_gruneisen_parameter_of_modes_from_50_cm-1": 1.0, "modes": [{"frequency_cm-1": 83, "symmetry": "T1u", "allowed_in": "infrared", "gruneisen_parameter": 2.2, "slope_cm-1_per_GPa": 2.0, "kinetic_energy_and_motion": "Pb 71%, Tm 29%"}, {"frequency_cm-1": 104, "symmetry": "T2u", "allowed_in": "neither Raman nor infrared", "gruneisen_parameter": 1.0, "slope_cm-1_per_GPa": 1.1, "kinetic_energy_and_motion": "Tm 100%"}, {"frequency_cm-1": 145, "symmetry": "T1u", "allowed_in": "infrared", "gruneisen_parameter": 1.2, "slope_cm-1_per_GPa": 1.9, "kinetic_energy_and_motion": "Tm 99%"}, {"frequency_cm-1": 426, "symmetry": "T1u", "allowed_in": "infrared", "gruneisen_parameter": 1.68, "slope_cm-1_per_GPa": 7.8, "kinetic_energy_and_motion": "C 97%; stretches Tm–C"}], "bulk_modulus_GPa": 91}, "ground_state": {"method": "r²SCAN", "program": "our DFT code", "energy_above_hull_meV_per_atom": 0, "magnetic_order_without_4f_moments": "none"}, "notes_on_the_results": {"notes": ["If it's really a metal, free electrons largely hide the infrared lines.", "A separate calculation of its harmonic spectrum, by frozen waves, found no imaginary mode at its own wavevectors."]}, "run_times": {"this_property": ["Our DFT code, r²SCAN relaxation in a fixed cell, 3 runs (5 atoms, 864 k-points, 1 step): 15 s each on 4 vCPUs (Intel Xeon), summing to 45 s.", "Our DFT code, r²SCAN DFPT Γ-point phonons with their ground state, 3 runs (5 atoms, 864 k-points): 81 s to 2.4 min each on 16 vCPUs (Intel Xeon), summing to 5.2 min.", "Together these used 86 vCPU-minutes."]}}